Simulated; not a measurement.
{"formula": "Sc5Co2Ni", "space_group": "I4/mcm", "property": "Bader charges", "method": {"name": "r²SCAN, with Bader's analysis of the density", "program": "our DFT code", "known_error": "In our tests on over 100 crystals, our DFT code's and VASP's mean charges of an element differed by 0.01 e in the median, and by about 0.3 e at most, in perchlorates, where our DFT code's match a calculation with all the electrons."}, "notes": ["Sites are numbered by element in the order of the structure's list, and are given only where an element's atoms differ by 0.05 e or more.", "A Bader charge is not an oxidation state: in a salt it's usually smaller, and in an alloy it also counts how the atoms share the space.", "Our own script averages the atoms' charges, and gives any maximum of the density on a bond between two like atoms of a non-metal or metalloid to those atoms.", "Electrons between the atoms, as in an electride, count as an atom's unless the density has a maximum there.", "The remaining notes are on the crystal's structure and ground state.", "r²SCAN puts the magnetic metals Cr, Fe and Co too low in energy beside many of their compounds, so one that has been made can seem unstable, most of all where that element is among its competing phases.", "r²SCAN can give a metal moments that are too large, or that the real one lacks, and can choose the wrong order."], "values": {"mean_charges_e": {"Sc": 1.34, "Co": -1.95, "Ni": -2.79}, "charges_of_unlike_sites_e": {"Sc1": 1.29, "Sc2": 1.35}, "mean_basin_volumes_Å3": {"Sc": 13.0, "Co": 23.6, "Ni": 33.4}}, "structure": {"cell": {"a": 6.575, "c": 13.462}, "sites": [["Sc", "4c", 0, 0, 0], ["Sc", "16l", 0.1779, 0.6779, 0.1449], ["Co", "8h", 0.3837, 0.8837, 0], ["Ni", "4a", 0, 0, 0.25]], "relaxed_in": "r²SCAN", "starting_structure": "a calculated one from the Alexandria database"}, "ground_state": {"method": "r²SCAN", "program": "our DFT code", "energy_above_hull_meV_per_atom": 75, "magnetic_order": "ferrimagnetic"}, "run_times": {"this_property": ["Our DFT code, r²SCAN single point with Bader charges (16 atoms, 392 k-points, spin-polarised): 5.0 min on 16 vCPUs (AMD EPYC)."]}}